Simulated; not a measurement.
{"formula": "AgMgScF6", "space_group": "P-31c", "property": "infrared spectrum", "method": {"name": "r²SCAN, from the harmonic vibrations at Γ and the Born charges", "program": "dft", "known_error": "In our tests of r²SCAN on 200 measured infrared and Raman lines of 41 crystals, half of the frequencies were within 1.6% and nine in ten within 7%, soft ones worst, but no intensity was compared with a measurement."}, "notes": ["By symmetry, the optical modes are 3A1g + 8Eg, seen in Raman spectra alone; 5A2u + 9Eu, seen in infrared spectra alone; and 4A1u + 5A2g, seen in neither.", "Only a few kinds of bond are examined in naming a mode's motion, so it may also stretch others.", "The lines are at their harmonic, transverse frequencies. Stability away from Γ wasn't calculated. Intensities are areas, averaged over directions and for a mole of the formula as it's written. A relative one has the largest as 100, and is null where symmetry forbids the line. Brackets give the direction of the field that is absorbed. Only the main shares of the kinetic energy are given.", "The remaining notes are on the crystal's structure and ground state.", "r²SCAN puts Cu's and Ag's filled d levels too high, so such a compound's gap is typically 1 to 2 eV too narrow, and can close."], "values": {"infrared_active_lines": 14, "strongest_line_cm-1": 414, "its_intensity_km_per_mol": 1471, "total_intensity_km_per_mol": 2691, "highest_polar_longitudinal_frequency_cm-1": 582, "lines": [{"frequency_cm-1": 54, "symmetry": "Eg", "relative_intensity": null, "raman_active": true, "kinetic_energy": "F 64%, Sc 23%"}, {"frequency_cm-1": 73, "symmetry": "Eu (⊥ c)", "relative_intensity": 0, "raman_active": false, "kinetic_energy": "Ag 94%"}, {"frequency_cm-1": 74, "symmetry": "A2u (∥ c)", "relative_intensity": 3, "raman_active": false, "kinetic_energy": "Ag 49%, F 47%"}, {"frequency_cm-1": 81, "symmetry": "A2g", "relative_intensity": null, "raman_active": false, "kinetic_energy": "F 67%, Sc 24%"}, {"frequency_cm-1": 96, "symmetry": "A1u", "relative_intensity": null, "raman_active": false, "kinetic_energy": "Ag 98%"}, {"frequency_cm-1": 100, "symmetry": "Eu (⊥ c)", "relative_intensity": 5, "raman_active": false, "kinetic_energy": "Ag 62%, F 26%"}, {"frequency_cm-1": 110, "symmetry": "Eu (⊥ c)", "relative_intensity": 0, "raman_active": false, "kinetic_energy": "F 94%"}, {"frequency_cm-1": 127, "symmetry": "Eg", "relative_intensity": null, "raman_active": true, "kinetic_energy": "F 99%"}, {"frequency_cm-1": 139, "symmetry": "A2g", "relative_intensity": null, "raman_active": false, "kinetic_energy": "Sc 37%, F 33%, Mg 30%"}, {"frequency_cm-1": 156, "symmetry": "A2u (∥ c)", "relative_intensity": 0, "raman_active": false, "kinetic_energy": "Sc 47%, F 30%, Mg 19%"}, {"frequency_cm-1": 179, "symmetry": "A1u", "relative_intensity": null, "raman_active": false, "kinetic_energy": "F 99%"}, {"frequency_cm-1": 191, "symmetry": "A2u (∥ c)", "relative_intensity": 0, "raman_active": false, "kinetic_energy": "F 72%, Mg 18%"}, {"frequency_cm-1": 197, "symmetry": "A1g", "relative_intensity": null, "raman_active": true, "kinetic_energy": "F 100%"}, {"frequency_cm-1": 205, "symmetry": "A2g", "relative_intensity": null, "raman_active": false, "kinetic_energy": "F 84%"}, {"frequency_cm-1": 211, "symmetry": "Eu (⊥ c)", "relative_intensity": 7, "raman_active": false, "kinetic_energy": "F 87%"}, {"frequency_cm-1": 223, "symmetry": "Eg", "relative_intensity": null, "raman_active": true, "kinetic_energy": "F 88%"}, {"frequency_cm-1": 269, "symmetry": "Eg", "relative_intensity": null, "raman_active": true, "kinetic_energy": "F 95%"}, {"frequency_cm-1": 281, "symmetry": "Eu (⊥ c)", "relative_intensity": 2, "raman_active": false, "kinetic_energy": "F 94%"}, {"frequency_cm-1": 335, "symmetry": "Eg", "relative_intensity": null, "raman_active": true, "kinetic_energy": "F 61%, Mg 21%, Sc 18%"}, {"frequency_cm-1": 339, "symmetry": "Eu (⊥ c)", "relative_intensity": 0, "raman_active": false, "kinetic_energy": "F 57%, Mg 22%, Sc 21%"}, {"frequency_cm-1": 365, "symmetry": "Eg", "relative_intensity": null, "raman_active": true, "kinetic_energy": "F 98%", "motion": "stretches Sc–F"}, {"frequency_cm-1": 373, "symmetry": "Eu (⊥ c)", "relative_intensity": 8, "raman_active": false, "kinetic_energy": "F 98%", "motion": "stretches Sc–F"}, {"frequency_cm-1": 383, "symmetry": "A2u (∥ c)", "relative_intensity": 2, "raman_active": false, "kinetic_energy": "F 63%, Mg 36%", "motion": "stretches Mg–F"}, {"frequency_cm-1": 385, "symmetry": "A2g", "relative_intensity": null, "raman_active": false, "kinetic_energy": "F 67%, Mg 28%", "motion": "stretches Mg–F"}, {"frequency_cm-1": 407, "symmetry": "A1g", "relative_intensity": null, "raman_active": true, "kinetic_energy": "F 100%", "motion": "stretches Mg–F"}, {"frequency_cm-1": 408, "symmetry": "A1u", "relative_intensity": null, "raman_active": false, "kinetic_energy": "F 99%", "motion": "stretches Mg–F"}, {"frequency_cm-1": 414, "symmetry": "Eu (⊥ c)", "relative_intensity": 100, "raman_active": false, "kinetic_energy": "F 45%, Mg 43%", "motion": "stretches Mg–F"}, {"frequency_cm-1": 415, "symmetry": "Eg", "relative_intensity": null, "raman_active": true, "kinetic_energy": "F 46%, Mg 43%", "motion": "stretches Mg–F"}, {"frequency_cm-1": 456, "symmetry": "A2u (∥ c)", "relative_intensity": 44, "raman_active": false, "kinetic_energy": "F 49%, Sc 35%, Mg 16%", "motion": "stretches Sc–F"}, {"frequency_cm-1": 471, "symmetry": "Eg", "relative_intensity": null, "raman_active": true, "kinetic_energy": "F 49%, Sc 32%, Mg 19%", "motion": "stretches Sc–F"}, {"frequency_cm-1": 475, "symmetry": "Eu (⊥ c)", "relative_intensity": 11, "raman_active": false, "kinetic_energy": "F 54%, Sc 28%, Mg 18%", "motion": "stretches Sc–F"}, {"frequency_cm-1": 495, "symmetry": "A1u", "relative_intensity": null, "raman_active": false, "kinetic_energy": "F 100%", "motion": "stretches Sc–F"}, {"frequency_cm-1": 496, "symmetry": "A1g", "relative_intensity": null, "raman_active": true, "kinetic_energy": "F 100%", "motion": "stretches Sc–F"}, {"frequency_cm-1": 577, "symmetry": "A2g", "relative_intensity": null, "raman_active": false, "kinetic_energy": "F 49%, Sc 32%, Mg 19%", "motion": "stretches Sc–F"}]}, "structure": {"cell": {"a": 5.403, "c": 9.994}, "sites": [["Ag", "2b", 0, 0, 0], ["Mg", "2c", "1/3", "2/3", 0.25], ["Sc", "2d", "2/3", "1/3", 0.25], ["F", "12i", 0.0044, 0.3758, 0.1436]], "relaxed_in": "r²SCAN", "starting_structure": "a calculated one from the Alexandria database"}, "ground_state": {"method": "r²SCAN", "program": "dft", "energy_above_hull_meV_per_atom": 52, "magnetic_order": "none"}, "notes_on_the_results": {"notes": ["The Born charges, as means over directions and each element's atoms, are 1.36 for Ag, 2.01 for Mg, 3.49 for Sc and −1.14 for F. A line's dipole needn't follow from the mean Born charges, since their principal values run from −1.65 to −0.69 for F."]}, "run_times": {"this_property": ["r²SCAN DFPT Γ-point phonons, permittivity and Born charges with their ground state (18 atoms, 48 k-points, further k-points of its own for the field's response): 35 s on 16 vCPUs (AMD EPYC)."]}}